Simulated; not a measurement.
{"molecule": "GeMe3(vinyl)", "what": "The cross section and rate for the ionisation of trimethyl(vinyl)germane by electrons, with its polarisability, in the gas", "formula": "C5H12Ge", "ligands": {"Me": "methyl", "vinyl": "vinyl"}, "about": "Each species is calculated as one molecule in vacuum, in its lowest form found. Molecules are chosen to fill series, and some have never been made.", "series": ["The ions of MMe3(vinyl), in the gas", "The ions of GeMe3X, in the gas", "The ions of GeMeₙ(vinyl), in the gas", "The ions of GeMe₄₋ₙ(vinyl)ₙ, in the gas"], "method": {"structure": "The lowest form found of the neutral, a singlet, from starts that the learned potential OrbMol-v2 proposed. It was relaxed in ωB97X-D3(BJ), in PySCF.", "cross_section": "The binary-encounter-Bethe (BEB) model of Kim and Rudd (Phys. Rev. A 50, 3954), a formula with no fitted constant, on the binding and kinetic energies of Hartree–Fock orbitals from PySCF 2.15.1. Those are in def2-TZVP. The level with the largest share (96%) of the orbital that ωB97X-D3(BJ)'s ion lacks is moved to ωB97M-V's vertical ionisation energy, as is any that lies above that, and the others keep Hartree–Fock's energies, which are often too deep. The rates depend strongly on those levels, so they're rougher than the peak. It's the total over all the ions that a collision gives, but leaves out excitation followed by autoionisation. Orbitals of like energies are listed together. Atoms beyond Ne have that basis uncontracted, and SBKJC core potentials, after Huo and Kim (Chem. Phys. Lett. 319, 576). Ionisation from those cores is left out.", "on_G₀W₀'s_levels": "The same sum, on ωB97X-D3(BJ)'s orbitals in that basis, with their binding energies from PySCF's G₀W₀ (density-fitted, by analytic continuation), and with no level moved. Each estimates a band of the photoelectron spectrum, without spin–orbit coupling, though beyond about 20 eV a real band often breaks up into satellites. Levels that DFT puts deeper than 40 eV only keep DFT's energies, and are marked so. A level's make-up is Löwdin's, in the free atoms' orbitals.", "dipole_and_polarisability": "ωB97M-V without its VV10 term, in PySCF, with all electrons in x2c-TZVPPall and diffuse functions. The polarisability is the electronic part alone, from the dipole in small static fields."}, "checks_against_measurements": ["On 13 measured peak cross sections of main-group molecules (etchants, CO2 and halides of Si, Ga, Ge and Sn), BEB on Hartree–Fock's levels is off by a mean of 1.54 Å² (20.6%), and it misses the limits that were set beforehand (20% in values, 50% in their differences, and 85% of those with the right sign). Its mean signed error is -9.8%, and its largest is 3.71 Å². Its differences between related molecules are 38% off, and 10 of the 11 that are clearly not zero have the right sign. On those 13, BEB on G₀W₀'s levels is off by 22.7%, and misses the limits too. On 7 more (alcohols, oxides of nitrogen and C2H2), which are too few to judge, the two are off by 12.5% and 20.6%, or 16.1% and 19.5% with a rough value for SiMe4.", "The rates, and the cross sections away from the peak, aren't checked.", "On 240 measured photoelectron bands up to 20 eV, of 50 small closed-shell molecules with no metal (matched in order), G₀W₀ is off by a mean of 0.24 eV (1.6%) and at most 1.0 eV, which passes the limit of 3% that was set beforehand. On 58 measured first bands of closed shells, many with heavy atoms, G₀W₀ is off by a mean of 0.15 eV (1.3%) and at most 0.5 eV, which passes the limit of 3% that was set beforehand. Radicals' aren't checked.", "On 16 measured polarisabilities (of hydrides, halides, three metallocenes and OsO4), ωB97M-V is off by a mean of 0.31 Å³ (3.6%), which passes the limit of 6% that was set beforehand, as do its trends. It had no case like this one, so this counts as unchecked."], "vertical_ionisation_energy_eV": {"ωB97M-V": 9.58, "PBE0-D3(BJ)": 9.27, "r²SCAN-D4": 9.09, "B2GP-PLYP-D3(BJ)": 9.63, "CCSD(T)": 9.76}, "Hartree–Fock_orbitals_[binding_eV,kinetic_eV,electrons]": [[9.9, 27.1, 2, "moved to the ionisation energy"], [11.2, 28.4, 4], [11.4, 25.9, 2], [14.6, 26.8, 8], [15.1, 24.2, 4], [15.6, 25.3, 2], [16.5, 27.6, 2], [17.8, 21.8, 2], [21.1, 31.9, 2], [24.9, 32.9, 4], [26.0, 29.4, 2], [27.9, 38.7, 2], [305.1, 435.9, 10]], "BEB_cross_section_Å²": {"10 eV": 0.0666, "12 eV": 0.631, "15 eV": 2.15, "20 eV": 6.08, "30 eV": 11.7, "50 eV": 16.2, "70 eV": 17.0, "100 eV": 16.3, "200 eV": 12.7, "500 eV": 7.31, "1000 eV": 4.4}, "its_peak": {"eV": 70, "Å²": 17.0}, "BEB_rate_coefficient_for_Maxwellian_electrons_m³_per_s": {"kT = 2 eV": {"value": 3.7e-16, "with_the_methods'_highest_and_lowest_ionisation_energies": [3.5e-16, 4.4e-16]}, "kT = 3 eV": {"value": 3.2e-15, "with_the_methods'_highest_and_lowest_ionisation_energies": [3.1e-15, 3.5e-15]}, "kT = 5 eV": {"value": 2.2e-14, "with_the_methods'_highest_and_lowest_ionisation_energies": [2.1e-14, 2.3e-14]}, "kT = 10 eV": {"value": 1.2e-13, "with_the_methods'_highest_and_lowest_ionisation_energies": [1.2e-13, 1.2e-13]}}, "on_G₀W₀'s_levels": {"G₀W₀_levels_[binding_eV,kinetic_eV,electrons,make-up]": [[9.8, 29.1, 2, "91% C 2p"], [10.5, 29.1, 4, "64% C 2p"], [10.9, 26.6, 2, "74% C 2p"], [13.7, 28.0, 6, "59% C 2p, 38% H 1s"], [13.8, 26.1, 2, "59% C 2p, 38% H 1s"], [14.2, 24.6, 4, "59% C 2p, 34% H 1s"], [14.5, 26.0, 2, "62% C 2p, 29% H 1s"], [15.2, 27.1, 2, "65% C 2p, 24% H 1s"], [16.4, 22.6, 2, "59% C 2p"], [18.9, 32.4, 2, "32% C 2s, 30% C 2p"], [22.0, 33.7, 4, "51% C 2s, 38% H 1s"], [22.8, 30.3, 2, "49% C 2s, 31% H 1s"], [24.0, 38.2, 2, "63% C 2s"], [279.2, 435.5, 10, "99% C 1s", "DFT's"]], "BEB_cross_section_Å²": {"10 eV": 0.0247, "12 eV": 0.821, "15 eV": 2.77, "20 eV": 7.26, "30 eV": 13.5, "50 eV": 18.1, "70 eV": 18.8, "100 eV": 18.0, "200 eV": 13.8, "500 eV": 7.93, "1000 eV": 4.76}, "its_peak": {"eV": 68, "Å²": 18.8}, "BEB_rate_coefficient_for_Maxwellian_electrons_m³_per_s": {"kT = 2 eV": 4.5e-16, "kT = 3 eV": 3.9e-15, "kT = 5 eV": 2.6e-14, "kT = 10 eV": 1.3e-13}, "agreement": "Its first level, at 9.82 eV, is 3% above ωB97M-V's vertical ionisation energy. Its peak is 11% above that on Hartree–Fock's levels, and its rate at kT = 3 eV is 21% above theirs."}, "in_ωB97M-V": {"dipole_moment_D": 0.19, "mean_polarisability_Å³": 14.1}, "atoms_in_ωB97X-D3(BJ)_Å": "Ge 0.000 0.000 0.000; C 1.895 -0.201 -0.432; H 2.412 -0.779 0.349; H 2.381 0.784 -0.508; H 2.021 -0.727 -1.390; C -0.174 0.952 1.697; H 0.313 0.391 2.509; H -1.234 1.087 1.959; H 0.298 1.944 1.634; C -0.907 0.989 -1.416; H -1.976 1.114 -1.187; H -0.816 0.467 -2.381; H -0.461 1.989 -1.524; C -1.829 -2.177 -0.596; C -0.812 -1.760 0.164; H -2.273 -3.174 -0.488; H -2.271 -1.537 -1.370; H -0.415 -2.451 0.921", "run_times": ["ωB97X-D3(BJ) relaxations of a neutral species, with its vibrations, and its single points in four functionals and with spin–orbit coupling, and its ions at that structure, its Hartree–Fock orbitals and its dipole in small fields, in PySCF (18 atoms): 588 s on 8 vCPUs (AMD EPYC).", "ωB97X-D3(BJ) single points of a neutral and its cation, with the neutral's Hartree–Fock orbitals and G0W0 levels, in PySCF (18 atoms): 118 s on 4 vCPUs (Intel Xeon)."]}